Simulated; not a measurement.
{"formula": "Hf2GeSi", "space_group": "P2_1/m", "property": "band gap", "method": {"name": "HSE06, without phonons or spin–orbit coupling", "program": "dft", "known_error": "In our tests HSE06 closed several narrow gaps, of up to 0.3 eV, and an optical one of 0.75 eV. A zero can also be false where the real crystal has a lower symmetry."}, "values": {"band_gap_eV": 0.0}, "structure": {"cell": {"a": 5.299, "b": 3.774, "c": 7.468, "beta": 110.77}, "sites": [["Hf", "2e", 0.2095, 0.25, 0.4236], ["Hf", "2e", 0.7255, 0.25, 0.9311], ["Ge", "2e", 0.6229, 0.25, 0.2916], ["Si", "2e", 0.1258, 0.25, 0.7915]], "relaxed_in": "r²SCAN", "starting_structure": "a calculated one from the Alexandria database"}, "ground_state": {"method": "r²SCAN", "program": "dft", "energy_above_hull_meV_per_atom": 25, "band_gap_eV": 0.0, "band_gap_with_spin_orbit_eV": 0.0, "magnetic_order": "none"}, "notes_on_the_results": {"notes": ["The remaining notes are on the crystal's structure and ground state.", "The crystal lies 25 meV per atom above another structure of this formula, one built by analogy with a form of Ce₂GeSi, in space group P2_1/m too but with its atoms arranged differently."]}, "run_times": {"this_property": ["HSE06 single point with band energies (8 atoms, 120 k-points, bands at 10 k-points): 26 s on 16 vCPUs (AMD EPYC)."]}}